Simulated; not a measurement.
{"formula": "SmOs2Si2", "space_group": "I4/mmm", "property": "plasma frequency and Fermi velocity", "method": {"name": "r²SCAN", "program": "Our DFT code and BoltzTraP2 26.3.1", "known_error": "In our tests on 28 metals, its plasma frequencies missed the measured ones by 13% in the median and were mostly too high, most of all in the magnets Fe and FeSn, at 1.7 and 2.6 times the measured."}, "notes": ["BoltzTraP2 interpolated the bands from 264 irreducible k-points. The sums over the Fermi surface are at 300 K, without spin–orbit coupling. The plasma frequency is Drude's, unscreened. All electrons are taken to have one mean free path λ, which isn't calculated. Correlations that make electrons heavier are left out.", "The remaining notes are on the crystal's structure and ground state.", "Sm is calculated as trivalent, with its 4f electrons held in the core, so their moment and levels are left out. Its PAW file is pslibrary's, regenerated with an added f projector that was set by agreement with VASP.", "The ground state's values with spin–orbit coupling are our DFT code's without it, plus the changes that VASP finds in r²SCAN, since our DFT code can't add it with our PAW files that hold 4f electrons in the core."], "structure": {"cell": {"a": 4.184, "c": 9.742}, "sites": [["Sm", "2a", 0, 0, 0], ["Os", "4d", 0, 0.5, 0.25], ["Si", "4e", 0, 0, 0.3681]], "relaxed_in": "r²SCAN", "starting_structure": "a calculated one from the Materials Project"}, "values": {"plasma_frequency_eV": 4.8, "rms_fermi_velocity_1e5_m_per_s": 5.48, "resistivity_times_mean_free_path_1e-16_ohm_m2": 12.6, "lowest_plasma_frequency_eV": 4.18, "highest_plasma_frequency_eV": 5.86, "resistivity_times_mean_free_path_along_best_axis_1e-16_ohm_m2": 9.02, "resistivity_times_mean_free_path_along_worst_axis_1e-16_ohm_m2": 15.7}, "ground_state": {"method": "r²SCAN", "program": "our DFT code", "energy_above_hull_meV_per_atom": 0, "magnetic_order_without_4f_moments": "none"}, "notes_on_the_results": {"notes": ["The plasma frequency is 4.18 eV in the ab plane and 5.86 along c, with a root mean square of 4.80. On their own k-mesh, these sums have 0.50 states per eV and atom at the Fermi level.", "The resistivity times λ is 15.7 × 10⁻¹⁶ Ω m² in the ab plane and 9.02 along c, with a harmonic mean of 12.6."]}, "run_times": {"this_property": ["Our DFT code, r²SCAN single point with band energies, 3 runs (5 atoms, 512 k-points): from 8 s (bands at 89 k-points) to 15 s (bands at 320 k-points) on 4 vCPUs (AMD EPYC), summing to 34 s.", "BoltzTraP2, band interpolation and Boltzmann transport, 2 runs (5 atoms, 5 bands): 8 s (89 irreducible k-points) and 8 s (264 irreducible k-points) on 4 vCPUs (AMD EPYC).", "Together these used 3.3 vCPU-minutes."]}}